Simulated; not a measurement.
{"formula": "RaPuO4(OH)·H2O", "space_group": "P-1", "property": "relaxed structure and formation energy", "method": {"name": "r²SCAN", "program": "dft", "known_error": "On compounds of Pa to Cm in our tests, with or without rVV10, it missed over 50 measured formation enthalpies by 0.07 to 0.08 eV per atom and 147 volumes by 2.2% on average."}, "notes": ["DFT took every step of the relaxation. No distortion of lower symmetry was looked for, except any that an order of spins or orbitals brings, so the crystal may be unstable against one.", "The values with spin–orbit coupling rest on a further run, with no atom moved and the spins started along c. All the others leave it out. With Pa to Cm we haven't tested the coupling's effect on the formation energy against measurement, and it can differ much between functionals and between programs.", "The hull is built from a list of measured and predicted phases of these elements, in the same method. Most of those were relaxed by a learned potential and then loosely by DFT, which in a few left the potential's cell as it was.", "In our tests the cohesive energies of Th to Cm missed by up to 1 eV per atom.", "The density takes Pu's mass number as 244.", "The formation energy leaves out zero-point energy, which matters with so much hydrogen.", "A label such as Pu1 counts that element's sites, in the structure's order.", "The formation energy is relative to bcc Ra, distorted δ-Pu (not its usual form, antiferromagnetic in r²SCAN, unlike the real metal), O₂ molecules and H₂ molecules.", "Our list of phases has no other structure of this formula, so none was compared.", "Nearly all the compounds of Ra from which the hull is built are copies of like elements' compounds, so a missing competing phase is likelier than usual.", "A partly filled 5f shell has several states in r²SCAN, and a calculation can end in one that is up to 0.1 eV per atom above the lowest, with another gap and another ranking of the magnetic orders.", "The moments on plutonium are the spins alone, without the orbital moment, which opposes the spin and is usually as large or larger. The real moments on plutonium, and their order, may be quite different, or they may vanish.", "Radium and plutonium have no stable isotopes, so this crystal is radioactive.", "With spin–orbit coupling a gap in r²SCAN is usually too narrow, so it needn't be nearer the real one than the gap without.", "r²SCAN can choose the wrong magnetic order, or give one to a crystal that really has none."], "values": {"formation_energy_eV_per_atom": -2.046, "energy_above_hull_meV_per_atom": 2, "cohesive_energy_eV_per_atom": 4.66, "band_gap_eV": 2.22, "gap_is_direct": true, "least_direct_gap_eV": 2.22, "density_g_per_cm3": 6.35, "volume_Å3_per_atom": 13.53, "magnetic_order": "ferrimagnetic", "kind_of_order_is_decided_in_this_method": true, "net_moment_μB_per_formula_unit": 0.0, "formation_energy_with_spin_orbit_eV_per_atom": -2.09, "band_gap_with_spin_orbit_eV": 1.68, "dimensions_of_bonding": 3, "is_polar": false, "nearest_neighbours_Å": {"O–H": 0.97, "Pu–O": 1.86, "Ra–O": 2.73}, "neighbours": {"Ra": "9 O at 2.73 to 3.06 Å", "Pu1 and Pu2": "6 O (4 at 1.86 to 1.87 and 2 at 2.37 to 2.38 Å) [PuO₆ octahedron, uneven bonds, angles 86 to 94°]", "O1, O2, O3 and O6": "1 Pu at 1.86 to 1.87 Å and 2 Ra at 2.73 to 3.06 Å", "O4": "1 H at 0.97 Å and 2 Pu at 2.37 and 2.38 Å (Pu–O–Pu 126°)", "O5": "2 H at 0.97 and 0.98 Å (108° apart) and 1 Ra at 2.92 Å", "H1 and H3": "1 O at 0.97 to 0.98 Å, facing 1 O at 1.87 to 1.94 Å (O–H···O 160 to 161°)", "H2": "1 O at 0.97 Å, facing 1 O at 2.15 Å (O–H···O 143°)"}, "shortest_distances_of_other_pairs_Å": {"Ra–Pu": 3.88}, "lowest_mixture_of_other_formulas": [{"formula": "RaPuO4", "space_group": "Pbcm", "share_of_atoms": 0.545, "formation_energy_eV_per_atom": -2.969, "structure_is_by_analogy": true}, {"formula": "H2O", "space_group": "Cmc2_1", "share_of_atoms": 0.409, "formation_energy_eV_per_atom": -1.045, "structure_is_from": "the Materials Project"}, {"formula": "O2", "space_group": "C2/m", "share_of_atoms": 0.045, "formation_energy_eV_per_atom": -0.028, "structure_is_from": "the Materials Project"}], "energy_above_that_mixture_meV_per_atom": 2}, "structure": {"cell": {"a": 6.85, "b": 7.071, "c": 7.588, "alpha": 89.81, "beta": 65.52, "gamma": 65.42}, "sites": [["Ra", "2i", 0.2137, 0.4531, 0.166], ["Pu", "1a", 0, 0, 0], ["Pu", "1h", 0.5, 0.5, 0.5], ["O", "2i", 0.073, 0.2293, 0.9807], ["O", "2i", 0.2143, 0.4959, 0.5382], ["O", "2i", 0.2465, 0.843, 0.0678], ["O", "2i", 0.2935, 0.8623, 0.6653], ["O", "2i", 0.3253, 0.0751, 0.338], ["O", "2i", 0.4691, 0.4269, 0.7427], ["H", "2i", 0.2629, 0.9511, 0.5721], ["H", "2i", 0.3596, 0.9499, 0.2556], ["H", "2i", 0.479, 0.0632, 0.3253]], "relaxed_in": "r²SCAN", "before_relaxation": {"source": "a guess, made by putting other elements into another crystal's structure, with its cell estimated from like compounds, by learned potentials and a fit to DFT's volumes", "left_out_as_compressed": true, "compared_with": "the relaxed cell, which is over 3% larger"}}, "notes_on_the_results": {"notes": ["The lowest orders that were compared lie within 1 meV per magnetic atom of each other, so in this method the crystal would order only below about 10 K, if at all, unless other pairs of spins couple more strongly.", "Through its 9 O, Ra shares a face with 1 Ra, edges with 2 Ra and 2 Pu, and corners with 4 Pu. Through its 6 O, each Pu shares edges with 2 Ra, and corners with 4 Ra and 2 Pu (Pu–O–Pu 126°).", "Its opposed Pu moments are equal, as in an antiferromagnet, and it counts as ferrimagnetic only because no symmetry relates their sites.", "The band gap is direct, at the zone-boundary point k = (0, 0.5, −0.5). Both edges of the gap belong to the spin of the positive moments. The valence bands are as high at the zone-boundary point k = (0.5, 0.5, 0), to within 0.01 eV. r²SCAN puts the filled 5f levels of plutonium too high and the empty ones too low, so the real gap may be much wider than r²SCAN's, as it was by 1.5 to 2 eV in our tests of three dioxides. Here k is in the reciprocal axes of the conventional cell."]}, "run_times": {"relaxation_and_ground_state": ["r²SCAN single point, 33 runs (spin-polarised): from 7 s (22 atoms, 24 k-points, light settings) to 2.0 min (22 atoms, 144 k-points) on 16 vCPUs, summing to 26 min.", "r²SCAN single point (22 atoms, 3×3×3 k-mesh, light settings): 28 s on 4 vCPUs (Intel Xeon).", "r²SCAN relaxation (22 atoms, 36 k-points, spin-polarised, 15 steps): 1.8 min on 16 vCPUs (AMD EPYC).", "r²SCAN single point with band energies, 3 runs (22 atoms, spin-polarised): from 21 s (3×3×3 k-mesh, bands at 16 k-points) to 2.4 min (144 k-points, bands at 126 k-points) on 16 vCPUs (Intel Xeon), summing to 4.4 min.", "r²SCAN+SOC single point with band energies, 2 runs (22 atoms, 3×3×3 k-mesh): 1.9 min (bands at 16 k-points) and 11 min (with a search for the band edges over many further k-points) on 16 vCPUs (Intel Xeon).", "Together these used 12 vCPU-hours."]}}